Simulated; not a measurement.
{"formula": "Sc3ZrCo4", "space_group": "P4/mmm", "property": "optical response and colour of a metal", "method": {"name": "r²SCAN", "program": "dft", "known_error": "In our tests on 21 metals, its reflectance near 633 nm missed the measured one by 4 percentage points in the median, but by 19 to 28 in copper, TiN and AuAl₂, and in an earlier test by 38 in VN."}, "notes": ["The spectrum is that of independent particles, without local fields or spin–orbit coupling. The free electrons' damping isn't calculated, but taken as 0.1 eV. The transitions between bands are smeared by 0.1 eV, and their lifetimes, which would smooth peaks and dips, are left out.", "A reflectance is a flat surface's at normal incidence, and the colour is that of its mirror reflection in daylight. They and ε are means over polarisations. The film is free-standing and has that mean ε, and the sunlight is AM1.5G. The sphere is far smaller than the wavelength, and a value for a range is a mean over photon energy.", "These are the figures of the magnetic order that is given, and can change much with that order. The plasma energy and colour can be far off if the moments are false.", "The lowest plasmon is taken as the first energy at which ε₁ rises through zero with an ε₂ under 2, or under 5 if that zero is sharp. The strongest peak of energy loss can lie far higher. Over 8 eV ε₁ often grazes zero, so the plasmon can be many eV wide, and another zero could have counted. Its energy hasn't been tested against measurement.", "The remaining notes are on the crystal's structure and ground state.", "r²SCAN can give a metal moments that are too large, or that the real one lacks, and can choose the wrong order."], "structure": {"cell": {"a": 4.465, "c": 6.313}, "sites": [["Sc", "1a", 0, 0, 0], ["Sc", "1b", 0, 0, 0.5], ["Sc", "1c", 0.5, 0.5, 0], ["Zr", "1d", 0.5, 0.5, 0.5], ["Co", "4i", 0, 0.5, 0.2531]], "relaxed_in": "r²SCAN", "starting_structure": "a calculated one from the Alexandria database"}, "values": {"unscreened_plasma_energy_of_free_electrons_eV": 4.61, "least_unscreened_plasma_energy_over_polarisations_eV": 4.54, "polarisation_of_plasmon_and_onset": "none, as they are those of the mean ε", "lowest_plasmon_eV": 14.05, "interband_onset_eV": null, "reflectance_percent": {"450 nm": 51, "550 nm": 47, "633 nm": 45, "650 nm": 45}, "permittivity_at_633_nm": {"ε1": 9.4, "ε2": 17}, "interband_ε2": {"0.5 eV": 11, "0.75 eV": 5.8, "1 eV": 11, "1.25 eV": 14, "1.5 eV": 13, "2 eV": 16, "3 eV": 20, "5 eV": 10}, "colour_CIELAB": {"L*": 74, "a*": 0, "b*": -5, "C*": 5}, "sunlight_absorbed_by_an_opaque_piece_percent": 50, "daylight_through_a_10_nm_film_percent": 24, "width_of_hyperbolic_range_eV": 0.0, "absorption_of_a_small_sphere_in_water_um2_per_um3": {"400 to 700 nm": 10, "700 to 1350 nm": 6.8}, "mean_interband_ε2_from_800_to_2500_nm": 11}, "ground_state": {"method": "r²SCAN", "program": "dft", "energy_above_hull_meV_per_atom": 0, "magnetic_order": "ferromagnetic"}, "notes_on_the_results": {"notes": ["The free electrons' plasma energy is 4.61 eV (4.6 across c and 4.5 along c). The mean ε₁ first rises through zero at 0.97 eV, but with an ε₂ of 13 that is too damped to count as a plasmon. The lowest zero that is sharp, or has little loss, is the plasmon at 14.05 eV.", "Up to 8 eV, the mean ε₂ of the transitions between bands has a local peak of 21 at 2.8 eV. It is already over 1 at 0.3 eV, the lowest energy that is looked at, so no onset is given. A clear window, in which it stays under 1 just above the plasmon, is looked for only where the plasmon lies under 5 eV.", "Between 0.5 and 5 eV, a small sphere of it in water absorbs with its most prominent peak at 0.90 eV, where its cross-section for each volume is 8.5 μm² per μm³ and ε is −4.0 + 11i for the polarisation that absorbs most. By 5 eV that cross-section has risen further, to 50. The sphere's plasmon needs ε₁ near −3.5 and a small ε₂.", "From 3.18 eV to 3.32 eV, ε₁ is negative for one polarisation and positive for another, and that is the widest of several such stretches. But to count as hyperbolic it has to be larger in size than ε₂ in both, and no such range is 0.05 eV wide. Within that stretch it comes nearest at 3.28 eV, where ε is 0.33 + 17i across c and −0.30 + 17i along c."]}, "run_times": {"this_property": ["r²SCAN single point with independent-particle optics (8 atoms, 720 k-points, 180-point k-mesh for the optics, 139 bands, k·p interpolation between the k-points, spin-polarised): 2.4 min on 4 vCPUs (AMD EPYC)."]}}